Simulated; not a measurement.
{"formula": "Pb3MgTa2O9", "space_group": "P-3m1", "property": "spin–orbit splittings at the band edges", "method": {"name": "r²SCAN with spin–orbit coupling", "program": "dft", "known_error": "In our tests on 11 semiconductors with no atom heavier than tellurium, r²SCAN's split-off energies were typically 5% under the measured ones (in Carrier and Wei, arXiv:cond-mat/0403409), while its gaps are usually too narrow, and its spin splittings have had only one test against measurement (Sakano et al., arXiv:1205.3005)."}, "notes": ["The bands, and so the gap, were made self-consistent with spin–orbit coupling, with no atom moved.", "The crystal has an inversion, which with time reversal keeps every level twofold, so no band's spins are split.", "The remaining notes are on the crystal's structure and ground state.", "In a wide-gap oxide of Ti, V, Nb, Ta, Mo or W, the gap in r²SCAN is typically 0 to 15% below the measured edge of absorption, by our tests.", "With spin–orbit coupling a gap in r²SCAN is usually too narrow, so it needn't be nearer the real one than the gap without."], "values": {"r²SCAN_gap_without_the_coupling_eV": 3.17, "r²SCAN_gap_with_the_coupling_eV": 2.76, "valence_top_at": "L", "conduction_bottom_at": "L", "valence_spin_splitting_meV": 0, "valence_spin_splitting_coefficient_α_eV_Å": 0, "conduction_spin_splitting_meV": 0, "conduction_spin_splitting_coefficient_α_eV_Å": 0}, "structure": {"cell": {"a": 5.688, "c": 6.991}, "sites": [["Pb", "1a", 0, 0, 0], ["Pb", "2d", "1/3", "2/3", 0.347], ["Mg", "1b", 0, 0, 0.5], ["Ta", "2d", "1/3", "2/3", 0.8239], ["O", "3e", 0.5, 0, 0], ["O", "6i", 0.1701, 0.8299, 0.6719]], "relaxed_in": "r²SCAN", "starting_structure": "a calculated one from the Open Quantum Materials Database"}, "ground_state": {"method": "r²SCAN", "program": "dft", "energy_above_hull_meV_per_atom": 37, "magnetic_order": "none"}, "notes_on_the_results": {"notes": ["Without the coupling, neither edge is a threefold level that lies clear of the other bands, so no split-off energy is given."]}, "run_times": {"this_property": ["r²SCAN+SOC single point with band energies (15 atoms, 4×4×4 k-mesh, with a search for the band edges over many further k-points): 14 s on 16 vCPUs (Intel Xeon)."]}}